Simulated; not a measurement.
{"formula": "HfZrCo2", "space_group": "P4/mmm", "property": "Bader charges", "method": {"name": "r²SCAN, with Bader's analysis of the density", "program": "our DFT code", "known_error": "In our tests on over 100 crystals, our DFT code's and VASP's mean charges of an element differed by 0.01 e in the median, and by about 0.3 e at most, in perchlorates, where our DFT code's match a calculation with all the electrons."}, "notes": ["A Bader charge is not an oxidation state: in a salt it's usually smaller, and in an alloy it also counts how the atoms share the space.", "Our own script averages the atoms' charges, and gives any maximum of the density on a bond between two like atoms of a non-metal or metalloid to those atoms.", "Electrons between the atoms, as in an electride, count as an atom's unless the density has a maximum there.", "The values leave out spin–orbit coupling.", "The remaining notes are on the crystal's structure and ground state.", "r²SCAN puts the magnetic metals Cr, Fe and Co too low in energy beside many of their compounds, so one that has been made can seem unstable, most of all where that element is among its competing phases.", "r²SCAN can give a metal moments that are too large, or that the real one lacks, and can choose the wrong order."], "values": {"mean_charges_e": {"Hf": 1.34, "Zr": 1.39, "Co": -1.36}, "mean_basin_volumes_Å3": {"Hf": 14.5, "Zr": 14.1, "Co": 18.2}}, "structure": {"cell": {"a": 4.511, "c": 3.188}, "sites": [["Hf", "1a", 0, 0, 0], ["Zr", "1c", 0.5, 0.5, 0], ["Co", "2e", 0, 0.5, 0.5]], "relaxed_in": "r²SCAN", "starting_structure": "a calculated one from the Alexandria database"}, "ground_state": {"method": "r²SCAN", "program": "our DFT code", "energy_above_hull_meV_per_atom": 3, "magnetic_order": "ferromagnetic"}, "run_times": {"this_property": ["Our DFT code, r²SCAN single point with Bader charges (4 atoms, 3,456 k-points, spin-polarised): 2.0 min on 4 vCPUs (Intel Xeon)."]}}